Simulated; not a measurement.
{"formula": "U3O8(OH)2", "space_group": "P-1", "property": "band gap", "method": {"name": "HSE06, without phonons or spin–orbit coupling, but for the values that name the coupling", "program": "dft"}, "notes": ["The change that spin–orbit coupling makes to the gap is from HSE06 made self-consistent with it.", "Coordinates of k are in the reciprocal axes of the conventional cell."], "caution": "The crystal's structure or ground state is in some doubt; see the notes after the results.", "structure": {"cell": {"a": 5.53, "b": 5.856, "c": 7.463, "alpha": 74.6, "beta": 72.29, "gamma": 73.58}, "sites": [["U", "1a", 0, 0, 0], ["U", "2i", 0.4487, 0.5616, 0.249], ["O", "2i", 0.0994, 0.9324, 0.2277], ["O", "2i", 0.2124, 0.3776, 0.3385], ["O", "2i", 0.3033, 0.6879, 0.9585], ["O", "2i", 0.3048, 0.6795, 0.5474], ["O", "2i", 0.3084, 0.2427, 0.851], ["H", "2i", 0.116, 0.7024, 0.5918]], "relaxed_in": "r²SCAN", "starting_structure": "a calculated one from the Materials Project"}, "values": {"band_gap_eV": 4.03, "gap_type": "indirect", "valence_top_at": "zone-boundary point k = (0.5, 0.5, 0)", "conduction_bottom_at": "zone-boundary point k = (0, 0.5, 0)", "least_direct_gap_eV": 4.07, "least_direct_gap_at": "zone-boundary point k = (0.5, 0.5, 0)", "band_gap_with_spin_orbit_eV": 3.64, "least_direct_gap_with_spin_orbit_eV": 3.75}, "ground_state": {"method": "r²SCAN", "program": "dft", "energy_above_hull_meV_per_atom": 0, "band_gap_eV": 2.36, "band_gap_with_spin_orbit_eV": 2.0, "magnetic_order": "none"}, "notes_on_the_results": {"notes": ["A uranyl group also absorbs light from about 2.5 eV (Skrodzki et al., 2018, Sci. Rep. 8, 11629), by an excitation within the group, which a band gap leaves out.", "The remaining notes are on the crystal's structure and ground state.", "Only estimates put some other structures of this formula higher, so one may still be lower. They rest on stored DFT results in the DFT code's r²SCAN+rVV10, shifted by a fit to the scale of the DFT code's r²SCAN. Only the shift depends on structures that a learned potential relaxed."]}, "run_times": {"this_property": ["HSE06 single point with band energies, 2 runs (15 atoms): 57 s (18 k-points, bands at 2 k-points) and 2.0 min (48 k-points, bands at 4 k-points) on 16 vCPUs (AMD EPYC).", "HSE06+SOC single point with band energies (15 atoms, 18 k-points, bands at 2 k-points): 4.5 min on 16 vCPUs (AMD EPYC).", "Together these used 2.0 vCPU-hours."]}}